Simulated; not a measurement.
{"formula": "Sr2CoRhO5", "space_group": "Cmc2_1", "property": "Bader charges", "method": {"name": "r²SCAN+U (U = 2.3 eV on Co), with Bader's analysis of the density", "program": "our DFT code", "known_error": "In our tests on over 100 crystals, our DFT code's and VASP's mean charges of an element differed by 0.01 e in the median, and by about 0.3 e at most, in perchlorates, where our DFT code's match a calculation with all the electrons."}, "notes": ["Sites are numbered by element in the order of the structure's list, and are given only where an element's atoms differ by 0.05 e or more.", "A Bader charge is not an oxidation state: in a salt it's usually smaller, and in an alloy it also counts how the atoms share the space.", "Our own script averages the atoms' charges, and gives any maximum of the density on a bond between two like atoms of a non-metal or metalloid to those atoms.", "The remaining notes are on the crystal's structure and ground state.", "In our tests on oxides, the gap in r²SCAN with a U missed measured ones by 0.5 eV on average, and was about as often too wide as too narrow.", "r²SCAN+U can choose the wrong magnetic order, or give one to a crystal that really has none."], "structure": {"cell": {"a": 3.314, "b": 13.695, "c": 10.189}, "sites": [["Sr", "4a", 0, 0.1104, 0], ["Sr", "4a", 0, 0.1426, 0.3706], ["Co", "4a", 0, 0.4617, 0.2268], ["Rh", "4a", 0, 0.2086, 0.6589], ["O", "4a", 0, 0.0587, 0.6384], ["O", "4a", 0, 0.2847, 0.0341], ["O", "4a", 0, 0.3158, 0.2834], ["O", "4a", 0, 0.3626, 0.6783], ["O", "4a", 0, 0.5027, 0.3919]], "relaxed_in": "r²SCAN+U (U = 2.3 eV on Co)", "starting_structure": "a calculated one from the Alexandria database"}, "values": {"mean_charges_e": {"Sr": 1.59, "Co": 1.55, "Rh": 1.26, "O": -1.2}, "charges_of_unlike_sites_e": {"O1": -1.16, "O2": -1.15, "O3": -1.12, "O4": -1.31, "O5": -1.25}, "mean_basin_volumes_Å3": {"Sr": 15.4, "Co": 9.1, "Rh": 12.6, "O": 12.6}}, "ground_state": {"method": "r²SCAN+U", "program": "our DFT code", "energy_above_hull_meV_per_atom": 59, "magnetic_order": "antiferromagnetic"}, "run_times": {"this_property": ["Our DFT code, r²SCAN+U single point with Bader charges (36 atoms, 90 k-points, spin-polarised): 89 s on 16 vCPUs (AMD EPYC)."]}}